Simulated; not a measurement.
{"formula": "Pd3In", "space_group": "I4/mmm", "property": "Raman spectrum", "method": {"name": "harmonic modes at Γ, from force constants by perturbation theory in r²SCAN", "program": "The DFT code, with our own scripts for the modes and their symmetries", "known_error": "In our tests on 8 metals, half of 23 measured Raman lines were met within 2.1%, but three were 13 to 15% off."}, "notes": ["The lines' areas aren't calculated.", "The k-points can move a metal's low modes far: in our tests a denser mesh raised one by half in one metal, and made a large imaginary one real in another."], "caution": "Some of these results are doubtful; see the notes after them.", "values": {"lines_allowed_by_symmetry": 2, "strongest_line_cm-1": null, "strongest_line_percent_of_area": null, "strongest_line_efficiency_1e-9_per_cm_per_sr": null, "total_efficiency_1e-9_per_cm_per_sr": null, "lines": [{"frequency_cm-1": 132, "symmetry": "B1g", "kinetic_energy_and_motion": "Pd 100%"}, {"frequency_cm-1": 157, "symmetry": "Eg", "kinetic_energy_and_motion": "Pd 100%"}], "optical_modes_by_where_symmetry_allows_them": {"Raman": "B1g + Eg", "infrared": "2A2u + 2Eu"}}, "structure": {"cell": {"a": 4.122, "c": 7.527}, "sites": [["Pd", "2a", 0, 0, 0], ["Pd", "4d", 0, 0.5, 0.25], ["In", "2b", 0, 0, 0.5]], "relaxed_in": "r²SCAN", "starting_structure": "a calculated one from the Materials Project"}, "ground_state": {"method": "r²SCAN", "program": "dft", "energy_above_hull_meV_per_atom": 6, "magnetic_order": "none"}, "notes_on_the_results": {"notes": ["In r²SCAN the crystal has no gap, so any laser would be in resonance.", "A separate calculation of its harmonic spectrum, by frozen waves, found no imaginary mode at its own wavevectors.", "The remaining notes are on the crystal's structure and ground state.", "The crystal lies 6 meV per atom above another structure of this formula, one from the Materials Project in space group I4/mmm too but with its atoms arranged differently."]}, "run_times": {"this_property": ["r²SCAN DFPT Γ-point phonons with their ground state (4 atoms, 3,456 k-points): 5.0 min on 16 vCPUs (Intel Xeon)."]}}